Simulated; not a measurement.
{"pair": "V–Hf", "atomic_numbers": [23, 72], "series": ["Short-range repulsion between V and another atom", "Short-range repulsion between Hf and another atom"], "about": "The energy of two neutral atoms as they're pushed together, over that of the separate atoms in the same method. It sets how an ion scatters and slows in plasma etching, sputtering and implantation. Each value is that of the lowest electronic state found with the nuclei at rest. A real collision can be too fast to stay in that state, and can eject electrons, and in a solid the neighbours change the last few eV.", "method": "All-electron calculations in PySCF, spin-unrestricted, with scalar relativity (spin-free X2C), Gaussian nuclei, density fitting and no spin–orbit coupling. The basis is Dyall's uncontracted all-electron triple-zeta one, to which we added even-tempered diffuse functions, and d and f functions in its gaps. It has no counterpoise correction. Of the functionals, r²SCAN is the main one, and only ωB97M-V has a term for dispersion.", "search": "At each distance r²SCAN searched the spins and the numbers of filled σ, π, δ and φ orbitals, in the like double-zeta basis, with real orbitals and the symmetry C2v. It moved one electron at a time, tried the neighbouring distances' configurations and orbitals, and tried opposite spins on the two atoms. The other methods ranked up to twelve of its configurations within 2 eV of its lowest, in that basis. Its own lowest few and each of theirs were then run in the triple-zeta basis, where each method gives its lowest. They all start from r²SCAN's orbitals, so they can miss a state that it puts higher or lacks, as where Hartree–Fock would part the two spins further, or slide into another of the same symmetry. No solution's stability was tested, so one may be a saddle point, and too high. For each free atom, up to eight within 2 eV were run in every method. A d-block atom was also run from every high-spin filling of its s and d orbitals, and of their hybrids. Under about 100 eV, Hartree–Fock then made a like search of its own for the pair, and gives the lower of its two results. MP2 and CCSD(T) weren't run on that search's states.", "correlated_methods": "CCSD(T) is unrestricted MP2 in the triple-zeta basis, plus the difference between CCSD(T) and MP2 in the double-zeta one, without its highest empty orbitals. For the pair it's the lowest over the configurations that are lowest in r²SCAN, ωB97M-V or MP2. A run with an amplitude over 0.6 has broken down, and isn't counted, for the pair or for an atom. CCSD(T) also needs the same Hartree–Fock determinant in both bases. So under 100 eV it isn't given where a jump in the difference between their MP2 correlation energies suggests otherwise, as at about 0.2% of points. MP2 and CCSD(T) correlate the outer 39 of the 95 electrons, and are given only at distances where a gap still lies between those and the rest. In MP2 tests of four heavy pairs that freeze shallow shells, that raised the repulsion by up to 4% at 20 to 110 eV, and by up to 16% at a few eV.", "formulas": "ZBL, Kr–C and Molière aren't calculations of this pair. They're the general screened Coulomb formulas that simulators of sputtering and implantation use, with the last two on Firsov's screening length, as in SDTrimSP's manual (Mutzke et al., report IPP 2019-02).", "numerical_checks": "A sample of 89 pairs was searched again, about twice as widely. Atoms with open d shells are the hardest to search, and there is one such atom in 39 of those pairs, and two in 14. Of the sample's 1845 distances, the second search was over 0.05 eV lower at 5 (at worst by 0.08 eV, for Mg–La at 2.2 Å, or 4% of its energy of 2.11 eV), and the first at 4 (at worst by 0.12 eV, for Br–Zr at 2 Å, or 7.1% of its energy of -1.67 eV). At 24 test geometries of 12 pairs, a much finer grid, exact integrals on the same density, and dropping fewer nearly dependent functions each moved r²SCAN's repulsion by at most 0.004 eV, and at most 0.7%.", "lab_check": "This sort of pair hasn't been checked against measurements, which we have only for pairs of noble gases. Pairs of noble gases missed our check against 26 curves of 14 pairs, which were fitted to the scattering of fast beams between 1954 and 1974, and mostly come from one review (Leonas, Sov. Phys. Usp. 15, 266 (1973)). At the middles of those curves, from 0.4 to 78 eV, r²SCAN's closest approach is off by a mean 5.4% (the mark was 5%, the signed mean is +3.7% and the worst 13%), CCSD(T)'s by 5.4% and the ZBL formula's by 9.7%. In its changes between pairs, of a mean 0.61 Å, r²SCAN is off by 21% (the mark was a third), with the right sign in 219 of the 222 over 0.1 Å.", "doubts": ["CCSD(T) puts the free V atom's configuration that is lowest in r²SCAN 0.3 eV over another. So the two methods' curves end in unlike atoms, and r²SCAN's last few eV are less sure, as are the formulas' errors against them.", "All the methods lack spin–orbit coupling, which is strong in Hf. In rough tests of six pairs with W, Pt, Pb or Bi (smeared r²SCAN without spin, in the double-zeta basis), it raised the repulsion by 8 to 48% at 2 to 5 eV, and moved it by up to 5% near 35 eV, and by at most 0.6% over 200 eV. So the last few eV are probably too low, and the free atom's spin needn't be the real one's.", "Some of these results are doubtful; see the notes after them."], "free_atoms_in_r²SCAN": {"V": {"spin": 5, "highest_filled_level_eV": -2.8, "spin_in_other_methods": {"ωB97M-V": 3, "Hartree–Fock": 3, "CCSD(T)": 3}}, "Hf": {"spin": 2, "highest_filled_level_eV": -3.78}}, "energies_eV": [{"distance_Å": 0.3, "r²SCAN": 9237.7, "LDA": 9219.9, "PBE0": 9232.8, "ωB97M-V": 9237.2, "Hartree–Fock": 9236.5, "ZBL": 10122.2, "Kr–C": 9446.1, "Molière": 10060.4}, {"distance_Å": 0.35, "r²SCAN": 6144.7, "LDA": 6129.8, "PBE0": 6141.1, "ωB97M-V": 6144.8, "Hartree–Fock": 6144.8, "MP2": 6142.8, "CCSD(T)": 6143.8, "ZBL": 6780.6, "Kr–C": 6306.6, "Molière": 7030.6}, {"distance_Å": 0.4, "r²SCAN": 4177.6, "LDA": 4165.2, "PBE0": 4174.7, "ωB97M-V": 4177.7, "Hartree–Fock": 4177.6, "MP2": 4172.7, "CCSD(T)": 4174.7, "ZBL": 4701.2, "Kr–C": 4348.3, "Molière": 5065.9}, {"distance_Å": 0.45, "r²SCAN": 2899.3, "LDA": 2889.2, "PBE0": 2897.5, "ωB97M-V": 2899.6, "Hartree–Fock": 2900.2, "MP2": 2892.9, "CCSD(T)": 2895.7, "ZBL": 3350.5, "Kr–C": 3077.0, "Molière": 3730.5}, {"distance_Å": 0.5, "r²SCAN": 2064.3, "LDA": 2055.7, "PBE0": 2063.3, "ωB97M-V": 2065.0, "Hartree–Fock": 2066.8, "MP2": 2057.8, "CCSD(T)": 2061.3, "ZBL": 2441.9, "Kr–C": 2224.8, "Molière": 2791.4}, {"distance_Å": 0.6, "r²SCAN": 1115.8, "LDA": 1109.1, "PBE0": 1115.6, "ωB97M-V": 1117.0, "Hartree–Fock": 1121.0, "MP2": 1109.7, "CCSD(T)": 1114.1, "ZBL": 1366.8, "Kr–C": 1224.9, "Molière": 1616.7}, {"distance_Å": 0.7, "r²SCAN": 628.5, "LDA": 622.8, "PBE0": 628.9, "ωB97M-V": 630.1, "Hartree–Fock": 636.2, "MP2": 622.7, "CCSD(T)": 627.8, "ZBL": 806.3, "Kr–C": 711.0, "Molière": 966.1}, {"distance_Å": 0.8, "r²SCAN": 357.9, "LDA": 353.0, "PBE0": 358.8, "ωB97M-V": 359.9, "Hartree–Fock": 367.1, "MP2": 351.3, "CCSD(T)": 357.9, "ZBL": 494.5, "Kr–C": 429.0, "Molière": 590.0}, {"distance_Å": 0.9, "r²SCAN": 207.1, "LDA": 203.0, "PBE0": 208.1, "ωB97M-V": 209.0, "Hartree–Fock": 217.3, "MP2": 201.0, "CCSD(T)": 207.4, "ZBL": 312.8, "Kr–C": 266.4, "Molière": 366.1}, {"distance_Å": 1.0, "r²SCAN": 122.9, "LDA": 119.2, "PBE0": 123.9, "ωB97M-V": 124.6, "Hartree–Fock": 132.9, "MP2": 117.3, "CCSD(T)": 123.4, "ZBL": 202.9, "Kr–C": 168.9, "Molière": 230.1}, {"distance_Å": 1.1, "r²SCAN": 74.14, "LDA": 70.69, "PBE0": 75.07, "ωB97M-V": 75.68, "Hartree–Fock": 83.9, "MP2": 68.9, "CCSD(T)": 74.82, "ZBL": 134.5, "Kr–C": 108.8, "Molière": 146.1}, {"distance_Å": 1.2, "r²SCAN": 44.26, "LDA": 41.0, "PBE0": 45.03, "ωB97M-V": 45.55, "Hartree–Fock": 53.72, "MP2": 39.34, "CCSD(T)": 44.75, "ZBL": 90.96, "Kr–C": 70.98, "Molière": 93.49}, {"distance_Å": 1.3, "r²SCAN": 25.7, "LDA": 22.57, "PBE0": 26.42, "ωB97M-V": 26.92, "Hartree–Fock": 34.74, "MP2": 20.73, "CCSD(T)": 26.09, "ZBL": 62.6, "Kr–C": 46.74, "Molière": 60.26}, {"distance_Å": 1.4, "r²SCAN": 14.29, "LDA": 11.3, "PBE0": 14.98, "ωB97M-V": 15.48, "Hartree–Fock": 22.49, "MP2": 9.394, "CCSD(T)": 14.59, "ZBL": 43.79, "Kr–C": 31.02, "Molière": 39.07}, {"distance_Å": 1.5, "r²SCAN": 7.286, "LDA": 4.555, "PBE0": 7.855, "ωB97M-V": 8.405, "Hartree–Fock": 14.97, "MP2": 3.208, "CCSD(T)": 7.715, "ZBL": 31.09, "Kr–C": 20.71, "Molière": 25.47}, {"distance_Å": 1.6, "r²SCAN": 2.948, "LDA": 0.294, "PBE0": 3.503, "ωB97M-V": 4.05, "Hartree–Fock": 10.47, "MP2": -1.239, "CCSD(T)": 3.304, "ZBL": 22.38, "Kr–C": 13.9, "Molière": 16.67}, {"distance_Å": 1.8, "r²SCAN": -0.866, "LDA": -3.247, "PBE0": -0.241, "ωB97M-V": 0.342, "Hartree–Fock": 5.3, "MP2": -0.6, "CCSD(T)": -0.425, "ZBL": 12.01, "Kr–C": 6.342, "Molière": 7.226}, {"distance_Å": 2.0, "r²SCAN": -1.806, "LDA": -3.92, "PBE0": -1.152, "ωB97M-V": -0.584, "Hartree–Fock": 3.062, "MP2": -0.758, "CCSD(T)": -1.37, "ZBL": 6.702, "Kr–C": 2.932, "Molière": 3.171}], "closest_approach": {"about": "The turning point of a head-on collision with that energy in the centre-of-mass frame, by interpolating each method's energies.", "values": [{"energy_eV": 1, "distance_Å": {"r²SCAN": 1.672, "LDA": 1.578, "PBE0": 1.7, "ωB97M-V": 1.738, "MP2": 1.531, "CCSD(T)": 1.691, "ZBL": 2.724, "Kr–C": 2.283, "Molière": 2.284}, "formulas'_errors_in_%_of_r²SCAN's_distance": {"ZBL": 62.9, "Kr–C": 36.6, "Molière": 36.6}, "of_the_methods_but_Hartree–Fock": {"spread_in_%_of_r²SCAN's_distance": 12.4, "against_ZBL": "all stop the atoms closer together"}}, {"energy_eV": 3, "distance_Å": {"r²SCAN": 1.598, "LDA": 1.53, "PBE0": 1.616, "ωB97M-V": 1.636, "MP2": 1.503, "CCSD(T)": 1.61, "ZBL": 2.294, "Kr–C": 1.994, "Molière": 2.014}, "formulas'_errors_in_%_of_r²SCAN's_distance": {"ZBL": 43.5, "Kr–C": 24.8, "Molière": 26.0}, "of_the_methods_but_Hartree–Fock": {"spread_in_%_of_r²SCAN's_distance": 8.3, "against_ZBL": "all stop the atoms closer together"}}, {"energy_eV": 10, "distance_Å": {"r²SCAN": 1.455, "LDA": 1.416, "PBE0": 1.465, "ωB97M-V": 1.473, "Hartree–Fock": 1.613, "MP2": 1.393, "CCSD(T)": 1.461, "ZBL": 1.861, "Kr–C": 1.683, "Molière": 1.722}, "formulas'_errors_in_%_of_r²SCAN's_distance": {"ZBL": 27.9, "Kr–C": 15.7, "Molière": 18.3}, "of_the_methods_but_Hartree–Fock": {"spread_in_%_of_r²SCAN's_distance": 5.5, "against_ZBL": "all stop the atoms closer together"}}, {"energy_eV": 30, "distance_Å": {"r²SCAN": 1.272, "LDA": 1.254, "PBE0": 1.277, "ωB97M-V": 1.28, "Hartree–Fock": 1.333, "MP2": 1.244, "CCSD(T)": 1.275, "ZBL": 1.511, "Kr–C": 1.408, "Molière": 1.462}, "formulas'_errors_in_%_of_r²SCAN's_distance": {"ZBL": 18.8, "Kr–C": 10.7, "Molière": 14.9}, "of_the_methods_but_Hartree–Fock": {"spread_in_%_of_r²SCAN's_distance": 2.8, "against_ZBL": "all stop the atoms closer together"}}, {"energy_eV": 100, "distance_Å": {"r²SCAN": 1.041, "LDA": 1.034, "PBE0": 1.043, "ωB97M-V": 1.044, "Hartree–Fock": 1.061, "MP2": 1.03, "CCSD(T)": 1.042, "ZBL": 1.175, "Kr–C": 1.12, "Molière": 1.185}, "formulas'_errors_in_%_of_r²SCAN's_distance": {"ZBL": 12.9, "Kr–C": 7.6, "Molière": 13.9}, "of_the_methods_but_Hartree–Fock": {"spread_in_%_of_r²SCAN's_distance": 1.3, "against_ZBL": "all stop the atoms closer together"}}, {"energy_eV": 300, "distance_Å": {"r²SCAN": 0.832, "LDA": 0.829, "PBE0": 0.833, "ωB97M-V": 0.833, "Hartree–Fock": 0.838, "MP2": 0.828, "CCSD(T)": 0.832, "ZBL": 0.909, "Kr–C": 0.875, "Molière": 0.943}, "formulas'_errors_in_%_of_r²SCAN's_distance": {"ZBL": 9.3, "Kr–C": 5.1, "Molière": 13.3}, "of_the_methods_but_Hartree–Fock": {"spread_in_%_of_r²SCAN's_distance": 0.6, "against_ZBL": "all stop the atoms closer together"}}, {"energy_eV": 1000, "distance_Å": {"r²SCAN": 0.619, "LDA": 0.618, "PBE0": 0.619, "ωB97M-V": 0.619, "Hartree–Fock": 0.62, "MP2": 0.618, "CCSD(T)": 0.618, "ZBL": 0.658, "Kr–C": 0.636, "Molière": 0.693}, "formulas'_errors_in_%_of_r²SCAN's_distance": {"ZBL": 6.4, "Kr–C": 2.8, "Molière": 12.0}, "of_the_methods_but_Hartree–Fock": {"spread_in_%_of_r²SCAN's_distance": 0.2, "against_ZBL": "all stop the atoms closer together"}}, {"energy_eV": 3000, "distance_Å": {"r²SCAN": 0.4452, "LDA": 0.4447, "PBE0": 0.4451, "ωB97M-V": 0.4452, "Hartree–Fock": 0.4452, "MP2": 0.4449, "CCSD(T)": 0.445, "ZBL": 0.4671, "Kr–C": 0.4538, "Molière": 0.4874}, "formulas'_errors_in_%_of_r²SCAN's_distance": {"ZBL": 4.9, "Kr–C": 1.9, "Molière": 9.5}, "of_the_methods_but_Hartree–Fock": {"spread_in_%_of_r²SCAN's_distance": 0.1, "against_ZBL": "all stop the atoms closer together"}}]}, "momentum_transfer_cross_section": {"about": "The classical scattering integral of 1 − cos θ over the impact area, at that energy in the centre-of-mass frame, by our own quadrature. A calculated curve counts only where it's positive, so the pair's attraction is left out. The nuclear stopping is the energy that the moving atom loses to one at rest, integrated over the impact area, and so is that area times half its loss in a head-on collision. It's for the elements' mean masses, and leaves out electronic stopping.", "values": [{"energy_eV": 100, "area_Å²": {"r²SCAN": 3.9, "LDA": 3.84, "PBE0": 3.91, "ωB97M-V": 3.92, "MP2": 3.81, "CCSD(T)": 3.91, "ZBL": 5.04, "Kr–C": 4.53, "Molière": 5.0}, "formulas'_errors_in_%_of_r²SCAN's_area": {"ZBL": 29.4, "Kr–C": 16.3, "Molière": 28.5}, "nuclear_stopping": {"V on Hf": {"energy_in_the_laboratory_eV": 129, "eV_Å²": {"r²SCAN": 173.0, "ZBL": 224.0}}, "Hf on V": {"energy_in_the_laboratory_eV": 450, "eV_Å²": {"r²SCAN": 606.0, "ZBL": 785.0}}}}, {"energy_eV": 300, "area_Å²": {"r²SCAN": 2.54, "LDA": 2.52, "PBE0": 2.55, "ωB97M-V": 2.55, "MP2": 2.52, "CCSD(T)": 2.54, "ZBL": 3.09, "Kr–C": 2.85, "Molière": 3.26}, "formulas'_errors_in_%_of_r²SCAN's_area": {"ZBL": 21.6, "Kr–C": 12.1, "Molière": 28.4}, "nuclear_stopping": {"V on Hf": {"energy_in_the_laboratory_eV": 386, "eV_Å²": {"r²SCAN": 339.0, "ZBL": 412.0}}, "Hf on V": {"energy_in_the_laboratory_eV": 1351, "eV_Å²": {"r²SCAN": 1190.0, "ZBL": 1440.0}}}}, {"energy_eV": 1000, "area_Å²": {"r²SCAN": 1.47, "LDA": 1.46, "PBE0": 1.47, "ωB97M-V": 1.47, "MP2": 1.46, "CCSD(T)": 1.46, "ZBL": 1.68, "Kr–C": 1.57, "Molière": 1.85}, "formulas'_errors_in_%_of_r²SCAN's_area": {"ZBL": 14.5, "Kr–C": 6.8, "Molière": 26.4}, "nuclear_stopping": {"V on Hf": {"energy_in_the_laboratory_eV": 1285, "eV_Å²": {"r²SCAN": 651.0, "ZBL": 745.0}}, "Hf on V": {"energy_in_the_laboratory_eV": 4504, "eV_Å²": {"r²SCAN": 2280.0, "ZBL": 2610.0}}}}, {"energy_eV": 3000, "area_Å²": {"r²SCAN": 0.792, "LDA": 0.791, "PBE0": 0.792, "ωB97M-V": 0.792, "MP2": 0.791, "CCSD(T)": 0.791, "ZBL": 0.881, "Kr–C": 0.829, "Molière": 0.976}, "formulas'_errors_in_%_of_r²SCAN's_area": {"ZBL": 11.2, "Kr–C": 4.6, "Molière": 23.2}, "nuclear_stopping": {"V on Hf": {"energy_in_the_laboratory_eV": 3856, "eV_Å²": {"r²SCAN": 1060.0, "ZBL": 1170.0}}, "Hf on V": {"energy_in_the_laboratory_eV": 13511, "eV_Å²": {"r²SCAN": 3700.0, "ZBL": 4110.0}}}}]}, "electronic_states": {"about": "In r²SCAN. The screening is the energy as a share of the bare nuclei's repulsion. The spin is the excess of electrons with one spin over those with the other, or 2S. Where S² is well over S(S + 1), the determinant mixes several spin states, and its spin needn't be the true ground state's. Other methods' spins are given where their lowest configuration's differs. A dipole is positive if the second atom's end is. The next configuration's energy is over the lowest's, and is given only where one that was run lies within 1 eV. It has to differ in its numbers of σ, π, δ or φ electrons, or of doubly filled orbitals.", "values": [{"distance_Å": 0.3, "screening": 0.116, "electrons": "35 σ, 40 π, 16 δ, 4 φ", "spin": 1, "S²": 0.76, "highest_filled_level_eV": -4.43, "dipole_D": 1.55, "starts_tried": 7}, {"distance_Å": 0.35, "screening": 0.0902, "electrons": "35 σ, 40 π, 16 δ, 4 φ", "spin": 1, "S²": 0.76, "highest_filled_level_eV": -5.37, "dipole_D": 2.72, "starts_tried": 7}, {"distance_Å": 0.4, "screening": 0.0701, "electrons": "35 σ, 40 π, 16 δ, 4 φ", "spin": 1, "S²": 0.76, "highest_filled_level_eV": -5.52, "dipole_D": 2.01, "starts_tried": 7}, {"distance_Å": 0.45, "screening": 0.0547, "electrons": "35 σ, 40 π, 16 δ, 4 φ", "spin": 1, "S²": 0.77, "highest_filled_level_eV": -5.49, "dipole_D": 0.45, "starts_tried": 6}, {"distance_Å": 0.5, "screening": 0.0433, "electrons": "35 σ, 40 π, 16 δ, 4 φ", "spin": 1, "S²": 0.76, "highest_filled_level_eV": -5.23, "dipole_D": -1.16, "starts_tried": 6}, {"distance_Å": 0.6, "screening": 0.0281, "electrons": "35 σ, 40 π, 16 δ, 4 φ", "spin": 1, "S²": 0.76, "highest_filled_level_eV": -4.62, "dipole_D": -2.42, "starts_tried": 6}, {"distance_Å": 0.7, "screening": 0.0185, "electrons": "35 σ, 40 π, 16 δ, 4 φ", "spin": 1, "S²": 0.75, "highest_filled_level_eV": -5.09, "dipole_D": -1.66, "starts_tried": 6}, {"distance_Å": 0.8, "screening": 0.012, "electrons": "36 σ, 39 π, 16 δ, 4 φ", "spin": 1, "S²": 0.75, "highest_filled_level_eV": -4.87, "dipole_D": -1.04, "next_configuration_eV": 0.33, "starts_tried": 6}, {"distance_Å": 0.9, "screening": 0.00782, "electrons": "36 σ, 39 π, 16 δ, 4 φ", "spin": 1, "S²": 0.75, "highest_filled_level_eV": -4.27, "dipole_D": -0.49, "starts_tried": 11}, {"distance_Å": 1.0, "screening": 0.00515, "electrons": "36 σ, 39 π, 16 δ, 4 φ", "spin": 1, "S²": 0.75, "highest_filled_level_eV": -3.98, "dipole_D": -0.34, "starts_tried": 13}, {"distance_Å": 1.1, "screening": 0.00342, "electrons": "36 σ, 39 π, 16 δ, 4 φ", "spin": 1, "S²": 0.76, "highest_filled_level_eV": -3.85, "dipole_D": -0.27, "next_configuration_eV": 0.19, "starts_tried": 18}, {"distance_Å": 1.2, "screening": 0.00223, "electrons": "36 σ, 40 π, 15 δ, 4 φ", "spin": 1, "S²": 0.75, "highest_filled_level_eV": -3.64, "dipole_D": -0.48, "next_configuration_eV": 0.59, "starts_tried": 36}, {"distance_Å": 1.3, "screening": 0.0014, "electrons": "36 σ, 40 π, 15 δ, 4 φ", "spin": 1, "S²": 0.75, "highest_filled_level_eV": -2.94, "dipole_D": -0.38, "spin_in_other_methods": {"Hartree–Fock": 3}, "starts_tried": 38}, {"distance_Å": 1.4, "screening": 0.000839, "electrons": "36 σ, 40 π, 15 δ, 4 φ", "spin": 1, "S²": 0.75, "highest_filled_level_eV": -2.49, "dipole_D": -0.23, "spin_in_other_methods": {"Hartree–Fock": 3}, "next_configuration_eV": 0.43, "starts_tried": 43}, {"distance_Å": 1.5, "screening": 0.000458, "electrons": "37 σ, 40 π, 14 δ, 4 φ", "spin": 1, "S²": 1.76, "highest_filled_level_eV": -3.12, "dipole_D": -1.39, "spin_in_other_methods": {"LDA": 3, "PBE0": 3, "ωB97M-V": 3, "Hartree–Fock": 3, "CCSD(T)": 3}, "next_configuration_eV": 0.19, "starts_tried": 44}, {"distance_Å": 1.6, "screening": 0.000198, "electrons": "37 σ, 40 π, 14 δ, 4 φ", "spin": 3, "S²": 3.76, "highest_filled_level_eV": -3.48, "dipole_D": -1.3, "spin_in_other_methods": {"MP2": 1}, "next_configuration_eV": 0.5, "starts_tried": 44}, {"distance_Å": 1.8, "screening": -6.54e-05, "electrons": "37 σ, 40 π, 14 δ, 4 φ", "spin": 3, "S²": 3.78, "highest_filled_level_eV": -3.32, "dipole_D": -1.12, "next_configuration_eV": 0.58, "starts_tried": 44}, {"distance_Å": 2.0, "screening": -0.000151, "electrons": "37 σ, 40 π, 14 δ, 4 φ", "spin": 3, "S²": 3.95, "highest_filled_level_eV": -3.09, "dipole_D": -1.09, "next_configuration_eV": 0.25, "starts_tried": 49}]}, "convergence_with_the_basis": [{"distance_Å": 0.45, "r²SCAN_eV": {"double_zeta": 2933.1, "triple_zeta": 2899.3, "quadruple_zeta": 2896.2}, "triple_over_quadruple_in_%": 0.1}, {"distance_Å": 0.8, "r²SCAN_eV": {"double_zeta": 367.0, "triple_zeta": 357.9, "quadruple_zeta": 356.9}, "triple_over_quadruple_in_%": 0.3}, {"distance_Å": 1.3, "r²SCAN_eV": {"double_zeta": 26.15, "triple_zeta": 25.7, "quadruple_zeta": 25.55}, "triple_over_quadruple_in_%": 0.6}, {"distance_Å": 1.6, "r²SCAN_eV": {"double_zeta": 2.915, "triple_zeta": 2.948, "quadruple_zeta": 2.912}, "triple_over_quadruple_in_%": 1.2}], "against_VASP": {"about": "How close VASP's PAW files can come. These are other runs than those above: r²SCAN without spin and with Fermi smearing of 0.3 eV, for the pair and its atoms, so that both codes treat spin and occupations alike. The values are free energies. VASP had its PBE-made files, a cubic box of 11 Å and the stated cutoff. Its error is against PySCF with all electrons, and includes those of its frozen cores, its overlapping spheres, its cutoff and its box, and that of PySCF's basis. The box's reached 3.5% in tests with Cs, at 3 eV. VASP's error is given as a percentage only where the all-electron repulsion is over 3 eV. A null is a run that didn't converge or finish, as VASP's may not where its spheres overlap far.", "values": [{"distance_Å": 1.0, "all_electrons_eV": 120.0, "VASP_eV": {"V and Hf at 400 eV": 16.02, "V_pv and Hf_pv at 400 eV": 139.2, "V_sv_GW and Hf_sv_GW at 900 eV": 135.6}, "error_in_%": {"V and Hf at 400 eV": -86.6, "V_pv and Hf_pv at 400 eV": 16.0, "V_sv_GW and Hf_sv_GW at 900 eV": 13.0}}, {"distance_Å": 1.1, "all_electrons_eV": 71.12, "VASP_eV": {"V and Hf at 400 eV": 6.355, "V_pv and Hf_pv at 400 eV": 88.02, "V_sv_GW and Hf_sv_GW at 900 eV": 82.87}, "error_in_%": {"V and Hf at 400 eV": -91.1, "V_pv and Hf_pv at 400 eV": 23.8, "V_sv_GW and Hf_sv_GW at 900 eV": 16.5}}, {"distance_Å": 1.2, "all_electrons_eV": 41.4, "VASP_eV": {"V and Hf at 400 eV": 0.139, "V_pv and Hf_pv at 400 eV": 53.24, "V_sv_GW and Hf_sv_GW at 900 eV": 48.65}, "error_in_%": {"V and Hf at 400 eV": -99.7, "V_pv and Hf_pv at 400 eV": 28.6, "V_sv_GW and Hf_sv_GW at 900 eV": 17.5}}, {"distance_Å": 1.3, "all_electrons_eV": 22.9, "VASP_eV": {"V and Hf at 400 eV": -3.617, "V_pv and Hf_pv at 400 eV": 29.78, "V_sv_GW and Hf_sv_GW at 900 eV": 26.95}, "error_in_%": {"V and Hf at 400 eV": -115.8, "V_pv and Hf_pv at 400 eV": 30.0, "V_sv_GW and Hf_sv_GW at 900 eV": 17.7}}, {"distance_Å": 1.4, "all_electrons_eV": 11.43, "VASP_eV": {"V and Hf at 400 eV": -5.576, "V_pv and Hf_pv at 400 eV": 14.83, "V_sv_GW and Hf_sv_GW at 900 eV": 13.6}, "error_in_%": {"V and Hf at 400 eV": -148.8, "V_pv and Hf_pv at 400 eV": 29.7, "V_sv_GW and Hf_sv_GW at 900 eV": 19.0}}, {"distance_Å": 1.5, "all_electrons_eV": 4.439, "VASP_eV": {"V and Hf at 400 eV": -6.356, "V_pv and Hf_pv at 400 eV": 5.921, "V_sv_GW and Hf_sv_GW at 900 eV": 5.582}, "error_in_%": {"V and Hf at 400 eV": -243.2, "V_pv and Hf_pv at 400 eV": 33.4, "V_sv_GW and Hf_sv_GW at 900 eV": 25.7}}, {"distance_Å": 1.6, "all_electrons_eV": 0.305, "VASP_eV": {"V and Hf at 400 eV": -6.453, "V_pv and Hf_pv at 400 eV": 0.895, "V_sv_GW and Hf_sv_GW at 900 eV": 0.867}}, {"distance_Å": 1.8, "all_electrons_eV": -3.36, "VASP_eV": {"V and Hf at 400 eV": -5.898, "V_pv and Hf_pv at 400 eV": -3.279, "V_sv_GW and Hf_sv_GW at 900 eV": -3.314}}, {"distance_Å": 2.0, "all_electrons_eV": -4.289, "VASP_eV": {"V and Hf at 400 eV": -5.197, "V_pv and Hf_pv at 400 eV": -4.281, "V_sv_GW and Hf_sv_GW at 900 eV": -4.349}}, {"distance_Å": 2.2, "all_electrons_eV": -4.149, "VASP_eV": {"V and Hf at 400 eV": -4.454, "V_pv and Hf_pv at 400 eV": -4.132, "V_sv_GW and Hf_sv_GW at 900 eV": -4.189}}]}, "notes_on_the_results": {"doubts": ["At 1.5, 1.6, 1.8, 2 Å a coupled-cluster amplitude is over 0.25, so one determinant describes the pair poorly, and MP2 and CCSD(T) are less sure there.", "At 1.2, 1.3, 1.4, 1.5, 1.6 Å MP2 is over 1.5 eV and over 10% from CCSD(T), so its second order isn't enough there."]}, "run_times": ["a free atom's levels in PySCF, in r²SCAN and then Hartree–Fock, to choose its frozen core, 2 runs (1 atoms): 5 to 20 s each on 16 vCPUs (AMD EPYC).", "all-electron runs of a free atom in PySCF: a search of its configurations in r²SCAN, and then LDA, PBE0, ωB97M-V, Hartree–Fock, MP2 and CCSD(T), 2 runs (1 atoms): 179 to 361 s each on 16 vCPUs (AMD EPYC).", "all-electron runs of the pair at each distance in PySCF: a search of its configurations in r²SCAN, and then LDA, PBE0, ωB97M-V, Hartree–Fock, MP2 and CCSD(T) (2 atoms): 15,626 s on 32 vCPUs (AMD EPYC).", "a search of the pair's configurations, in all-electron Hartree–Fock in PySCF (2 atoms): 6,600 s on 16 vCPUs (AMD EPYC).", "all-electron runs of a free atom in PySCF, from each high-spin filling of its s and d orbitals: r²SCAN, LDA, PBE0, ωB97M-V, Hartree–Fock, MP2 and CCSD(T), 2 runs (1 atoms): 87 to 365 s each on 16 vCPUs (Intel Xeon).", "all-electron r²SCAN single points without spin in PySCF, of the pair and its atoms (2 atoms): 272 s on 16 vCPUs (AMD EPYC)."]}